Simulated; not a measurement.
{"formula": "Ba5Ir2O9", "space_group": "P321", "property": "electronic permittivity and Born charges", "method": {"name": "HSE06 perturbation theory, with the ions held, on the structure from r²SCAN", "program": "dft", "known_error": "In our tests of HSE06 on 19 crystals without moments, the electronic permittivity was typically 2% from the measured one, and at worst 35% too low."}, "notes": ["The indices and the reflectance, at normal incidence, hold well below the gap and above the vibrations, and the polarisability is by Clausius and Mossotti's relation. A single permittivity is a mean over directions, and the single index and the reflectance follow from the mean electronic permittivity. The principal indices are listed lowest first, and the birefringence is their spread.", "Tensors have x along a and y in the plane of a and b, and a Born tensor is that of the atom at its site's listed position, with a row for each direction of the field. An element's sites are numbered in the structure's order.", "The structure's stability wasn't tested in HSE06.", "The values leave out spin–orbit coupling."], "caution": "Some of these results are doubtful; see the notes after them.", "structure": {"cell": {"a": 10.173, "c": 8.882}, "sites": [["Ba", "1a", 0, 0, 0], ["Ba", "2d", "1/3", "2/3", 0.2463], ["Ba", "3e", 0.6342, 0, 0], ["Ba", "3f", 0.6717, 0, 0.5], ["Ba", "6g", 0.0335, 0.3371, 0.7351], ["Ir", "2c", 0, 0, 0.3598], ["Ir", "2d", "1/3", "2/3", 0.6052], ["Ir", "2d", "1/3", "2/3", 0.8854], ["O", "3f", 0.1596, 0, 0.5], ["O", "6g", 0.0076, 0.8402, 0.2272], ["O", "6g", 0.1604, 0.6503, 0.7455], ["O", "6g", 0.1802, 0.4966, 0.0182], ["O", "6g", 0.1816, 0.5028, 0.4724]], "relaxed_in": "r²SCAN", "starting_structure": "a guess, made by putting other elements into another crystal's structure, and relaxing or resizing it with learned potentials"}, "values": {"electronic_permittivity": 4.71, "refractive_index": 2.17, "principal_refractive_indices": [2.035, 2.035, 2.421], "birefringence": 0.387, "reflectance_below_the_gap": 0.136, "electronic_polarisability_Å3_per_formula_unit": 35.0, "electronic_permittivity_tensor": [[4.14, 0, 0], [0, 4.14, 0], [0, 0, 5.86]], "born_charges_e": [{"site": "Ba1", "mean": 3.3, "tensor": [[1.85, 0, 0], [0, 1.85, 0], [0, 0, 6.2]]}, {"site": "Ba2", "mean": 3.24, "tensor": [[1.84, 0.01, 0], [-0.01, 1.84, 0], [0, 0, 6.06]]}, {"site": "Ba3", "mean": 3.03, "tensor": [[2.65, 0, 0], [0, 3.44, 0.76], [0, 1.26, 3.02]]}, {"site": "Ba4", "mean": 2.69, "tensor": [[3.12, 0, 0], [0, 3.07, -0.6], [0, -1.0, 1.87]]}, {"site": "Ba5", "mean": 2.84, "tensor": [[2.6, 0.11, -0.05], [0.06, 3.45, 0.32], [-0.04, 0.62, 2.49]]}, {"site": "Ir1", "mean": 2.38, "tensor": [[2.26, 0.05, 0], [-0.05, 2.26, 0], [0, 0, 2.62]]}, {"site": "Ir2", "mean": 2.7, "tensor": [[2.32, -0.03, 0], [0.03, 2.32, 0], [0, 0, 3.44]]}, {"site": "Ir3", "mean": 2.26, "tensor": [[2.01, 0.04, 0], [-0.04, 2.01, 0], [0, 0, 2.77]]}, {"site": "O1", "mean": -1.67, "tensor": [[-2.67, 0, 0], [0, -1.04, 0.11], [0, 0.12, -1.31]]}, {"site": "O2", "mean": -2.4, "tensor": [[-1.81, 0.41, 0.37], [0.44, -2.52, -0.59], [0.78, -1.13, -2.86]]}, {"site": "O3", "mean": -1.83, "tensor": [[-2.67, -0.07, -0.02], [-0.04, -1.2, 0.06], [-0.18, 0.05, -1.61]]}, {"site": "O4", "mean": -2.41, "tensor": [[-1.88, -0.35, 0.34], [-0.3, -2.27, 0.6], [0.67, 1.39, -3.07]]}, {"site": "O5", "mean": -2.32, "tensor": [[-1.69, -0.45, -0.38], [-0.45, -2.53, -0.64], [-0.7, -1.29, -2.73]]}]}, "ground_state": {"method": "r²SCAN", "program": "dft", "energy_above_hull_meV_per_atom": 0, "magnetic_order": "none"}, "notes_on_the_results": {"notes": ["Where the gap without exact exchange is narrow or closed, as it is here, HSE06's electronic permittivity can be far off.", "The remaining notes are on the crystal's structure and ground state.", "The ground state's band edges weren't searched for again with spin–orbit coupling, so its gap with that may be too wide.", "In r²SCAN, a gap as narrow as this crystal's is often half the real one, or less."]}, "run_times": {"this_property": ["HSE06 single point (48 atoms, 18 k-points): 1.8 min on 16 vCPUs (AMD EPYC).", "HSE06 DFPT permittivity and Born charges with their ground state (48 atoms, 18 k-points, further k-points of its own for the field's response): 5.8 min on 32 vCPUs (AMD EPYC).", "Together these used 3.6 vCPU-hours."]}}